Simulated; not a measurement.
{"formula": "YPdAuSi2", "space_group": "I-4m2", "property": "phonon-limited electrical resistivity", "method": {"name": "Harmonic phonons and their coupling to the electrons by linear response in r²SCAN, without spin–orbit coupling, and then the Boltzmann equation, whose result our own script scales to the converged plasma energy", "program": "dft", "known_error": "In our tests it gave 0.35 to 1.6 times the measured resistivities of 37 compounds, and typically 0.85 times."}, "notes": ["The mesh of phonons stands for a supercell 12 Å wide. The electrons' smearing of 0.4 eV, with which the phonons were calculated, can hide a weak charge-density wave. For the sums over the Fermi surface, the phonons and their coupling were interpolated onto a much denser mesh.", "The resistivity that is given without an axis is the inverse of the conductivity's mean over directions, the mean free path is a mean too, and the plasma energy a root mean square.", "Spin–orbit coupling is left out, which may matter with Au.", "In our tests on 20 superconductors, λ in r²SCAN was typically 1.5 times the value inferred from experiment."], "caution": "Some of these results are doubtful; see the notes after them.", "values": {"resistivity_300K_microohm_cm": 13, "resistivity_by_axis_300K_microohm_cm": {"a": 17, "c": 8.9}, "resistivity_rise_300K_percent_per_K": 0.37, "resistivity_77K_microohm_cm": 2.1, "resistivity_of_8nm_wire_along_best_of_three_axes_300K_microohm_cm": 19, "current_weighted_mean_free_path_300K_nm": 11, "drude_lifetime_300K_fs": 13, "electronic_thermal_conductivity_by_wiedemann_franz_300K_W_per_m_K": 57, "plasma_energy_eV": 5.5, "plasma_energy_by_axis_eV": {"a": 5.0, "c": 6.3}, "root_mean_square_fermi_speed_1e6_m_per_s": 0.82, "states_of_both_spins_at_fermi_level_per_eV_per_atom": 0.3, "electron_phonon_coupling_lambda": 0.34, "transport_electron_phonon_coupling": 0.35, "phonon_energy_below_which_half_of_the_transport_coupling_lies_meV": 14, "phonon_energy_below_which_half_of_the_resistivity_at_77K_lies_meV": 12}, "structure": {"cell": {"a": 4.162, "c": 10.147}, "sites": [["Y", "2a", 0, 0, 0], ["Pd", "2c", 0, 0.5, 0.25], ["Au", "2d", 0, 0.5, 0.75], ["Si", "4e", 0, 0, 0.3868]], "relaxed_in": "r²SCAN", "starting_structure": "a calculated one from the Open Quantum Materials Database"}, "ground_state": {"method": "r²SCAN", "program": "dft", "energy_above_hull_meV_per_atom": 0, "magnetic_order": "none"}, "notes_on_the_results": {"notes": ["In μΩ cm, the resistivity is 1207 times the transport coupling, λ_tr, over the square of the plasma energy in eV, times 0.95 for how fully 300 K excites the phonons, and times 0.96 for the rest: the current favours the states that scatter least, and the bands change within kT of the Fermi level. The rise with temperature and the value at 77 K are by Ziman's formula, which at 77 K lay 10 to 80% above the full Boltzmann equation in our tests.", "The wire is a square one along c, the best of three directions at right angles, whose walls scatter every electron diffusely. Wires in other directions may differ: in our two tests on cubic metals, they gave up to 7% more in NiAl, and about twice as much in ReO₃.", "The mean free path isn't scaled to the converged plasma energy, and its convergence with the mesh for the Fermi surface wasn't checked. With an eighth of the points on the mesh for the Fermi surface, the resistivity comes out within 1%, and the wire's differs by under 1%. The full mesh's density of states is within 3% of the converged one. The phonons' own mesh wasn't refined. At q = (0.5, 0, 0.5) in the reciprocal axes of the cell that is given, where a distortion would double the primitive cell, the phonons are merely interpolated, so an instability there could be missed."]}, "run_times": {"this_property": ["r²SCAN single point, 2 runs (5 atoms): 6 s (128 k-points) and 12 s (972 k-points) on 4 vCPUs (Intel Xeon).", "r²SCAN relaxation (5 atoms, 512 k-points, 4 steps): 26 s on 4 vCPUs (Intel Xeon).", "r²SCAN DFPT electron–phonon coupling with its ground state, Boltzmann resistivity and Eliashberg equations (5 atoms, 432 k-points, 16-point q-mesh, 8,192-point fine k- and q-mesh): 36 min on 16 vCPUs (AMD EPYC).", "Together these used 9.7 vCPU-hours."]}}